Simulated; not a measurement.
{"formula": "TiAgSn", "space_group": "P6_3/mmc", "property": "Mössbauer parameters", "of": {"nucleus": "119Sn"}, "method": {"name": "r²SCAN", "program": "dft", "known_error": "In our tests its isomer shifts missed 27 measured ones by 0.12 mm/s on average, and its splittings were typically a quarter off, and too large for tin(II)."}, "notes": ["The parameters are for atoms at rest. Velocities are for the γ ray of 23.87 keV. The splitting has the sign of eQVzz, for the excited level's tabulated quadrupole moment Q of −132 mb (Stone, IAEA, INDC(NDS)-0833, 2021).", "The hyperfine field rests on the calculated magnetic order, leaves out its orbital and dipolar parts, and isn't given as a value. At Sb in Pd₂MnSb it was 15% too large (Phys. Rev. C 13, OSTI 7362589).", "The isomer shift is against CaSnO₃ or SnO₂, from the density at the nucleus by a straight line that is fitted to the measured shifts of 27 sites. How well it ranks similar crystals hasn't been tested.", "Spin–orbit coupling is left out, which can move the gradients at and beside Sn. In our tests it moved some heavy elements' by next to nothing, and Bi's in Bi₂Se₃ by over half.", "The gradients are those of the magnetic state, whose order, uneven filling of the orbitals or slight distortion can give a site a gradient or an asymmetry that the structure's symmetry forbids."], "caution": "The crystal's structure or ground state is in some doubt; see the notes after the results.", "values": {"sites": {"Sn": {"isomer_shift_mm_per_s": 1.65, "quadrupole_splitting_mm_per_s": -0.82, "Vzz_1e21_V_per_m2": 9.83, "asymmetry": 0.14, "Vzz_axis": "along c", "contact_hyperfine_field_T": null}}}, "structure": {"cell": {"a": 4.652, "c": 6.097}, "sites": [["Ti", "2a", 0, 0, 0], ["Ag", "2c", "1/3", "2/3", 0.25], ["Sn", "2d", "1/3", "2/3", 0.75]], "relaxed_in": "r²SCAN", "starting_structure": "a guess, made by putting other elements into a known structure and scaling its cell"}, "ground_state": {"method": "r²SCAN", "program": "dft", "energy_above_hull_meV_per_atom": 169, "magnetic_order": "antiferromagnetic"}, "notes_on_the_results": {"notes": ["At Sn the calculation gives a contact hyperfine field of zero.", "By Löwdin's projections, Sn's valence shell holds 1.48 s and 3.39 p electrons, of which the p orbital along the axis of Vzz holds 1.08 electrons, and the two across it 1.15 each on average. These counts move charge from anions to cations, so they compare only between sites with like neighbours, and to about 0.03 electron. In our tests an imbalance of under 0.2 electron followed the gradient poorly. In a few test crystals an s electron was worth about +3.6 mm/s of shift, and a p electron −0.4.", "The remaining notes are on the crystal's structure and ground state.", "The crystal's relaxation began in space group P6_3mc with 6 atoms in the primitive cell, and ended within 0.03 Å of the higher symmetry of space group P6_3/mmc.", "Only some starts reach its moments, and DFT often gives such a metal moments that the real one lacks, so this one's may not be real.", "In its magnetic order, a distortion shifts atoms by up to 0.01 Å, which is averaged out in the structure that is given."]}, "run_times": {"this_property": ["r²SCAN single point with electric field gradients, 2 runs (12 atoms, spin-polarised): 49 s (378 k-points) and 82 s (840 k-points) on 16 vCPUs (AMD EPYC).", "r²SCAN single point (12 atoms, 378 k-points, spin-polarised): 49 s on 16 vCPUs (AMD EPYC).", "Together these used 48 vCPU-minutes."]}}